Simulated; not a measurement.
{"formula": "SrFeCr2O8", "space_group": "C2/m", "property": "band gap", "method": {"name": "HSE06, without phonons or spin–orbit coupling", "program": "dft", "known_error": "In our tests on 44 magnetic insulators of 3d metals, HSE06 missed the measured gap, mostly an edge of absorption, by 0.7 eV on average, and was usually too wide."}, "notes": ["The least direct gap is taken within one spin.", "HSE06's band edges were sought on its k-mesh, at points where the ground state's bands lie at or near their edges, and where its own levels pointed to a narrower gap. So a place that symmetry doesn't fix is usually taken from those bands, and is only rough.", "Coordinates of k are in the reciprocal axes of the conventional cell.", "The remaining notes are on the crystal's structure and ground state.", "r²SCAN+U can choose the wrong magnetic order, or give one to a crystal that really has none.", "With a U, an order of the d orbitals can distort a crystal far more than it really does."], "caution": "The crystal's structure or ground state is in some doubt; see the notes after the results.", "values": {"band_gap_eV": 1.38, "gap_type": "indirect", "valence_top_at": "near k = (0.03, 0.43, −0.45)", "conduction_bottom_at": "Γ", "least_direct_gap_eV": 1.45, "least_direct_gap_at": "zone-boundary point k = (0.5, 0.5, 0)", "sizes_of_the_largest_moments_within_atomic_spheres_μB": {"Fe": 3.45}}, "structure": {"cell": {"a": 9.466, "b": 5.416, "c": 6.837, "beta": 91.35}, "sites": [["Sr", "2a", 0, 0, 0], ["Fe", "2c", 0, 0, 0.5], ["Cr", "4i", 0.3305, 0, 0.7696], ["O", "4i", 0.1614, 0, 0.699], ["O", "4i", 0.3387, 0, 0.0063], ["O", "8j", 0.0891, 0.2508, 0.3081]], "relaxed_in": "r²SCAN+U (U = 2.5 eV on Fe and 1 eV on Cr)", "starting_structure": "a calculated one from the Alexandria database"}, "ground_state": {"method": "r²SCAN+U", "program": "dft", "energy_above_hull_meV_per_atom": 74, "band_gap_eV": 0.88, "magnetic_order": "ferromagnetic", "kind_of_order_is_decided_in_this_method": false}, "notes_on_the_results": {"notes": ["Both edges belong to the minority spin.", "The remaining notes are on the crystal's structure and ground state.", "The crystal's relaxation began in space group P-3m1 with 12 atoms in the primitive cell, and didn't keep that symmetry.", "The magnetic order is undecided, since an order that lay near or below parallel spins in rougher runs has no final run on this structure."]}, "run_times": {"this_property": ["HSE06 single point with band energies (12 atoms, 48 k-points, bands at 10 k-points, spin-polarised): 66 s on 16 vCPUs (AMD EPYC)."]}}